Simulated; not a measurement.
{"formula": "C4HN5", "space_group": "P2_1/c", "property": "spin–orbit splittings at the band edges", "method": {"name": "r²SCAN with spin–orbit coupling", "program": "dft", "known_error": "In our tests on 11 semiconductors with no atom heavier than tellurium, r²SCAN's split-off energies were typically 5% under the measured ones (in Carrier and Wei, arXiv:cond-mat/0403409), while its gaps are usually too narrow, and its spin splittings have had only one test against measurement (Sakano et al., arXiv:1205.3005)."}, "notes": ["The bands, and so the gap, were made self-consistent with spin–orbit coupling, with no atom moved.", "The crystal has an inversion, which with time reversal keeps every level twofold, so no band's spins are split.", "Coordinates of k are in the reciprocal axes of the conventional cell.", "The remaining notes are on the crystal's structure and ground state.", "In a crystal of molecules, the gap in r²SCAN+rVV10 was typically 35 to 45% narrower than by G₀W₀ in our tests."], "structure": {"cell": {"a": 5.981, "b": 10.77, "c": 7.503, "beta": 93.9}, "sites": [["C", "4e", 0.0213, 0.1514, 0.3195], ["C", "4e", 0.1801, 0.7074, 0.2491], ["C", "4e", 0.1972, 0.0955, 0.2319], ["C", "4e", 0.2278, 0.0811, 0.0484], ["H", "4e", 0.3504, 0.0689, 0.6281], ["N", "4e", 0.0732, 0.1439, 0.4957], ["N", "4e", 0.2519, 0.0704, 0.8978], ["N", "4e", 0.2672, 0.0869, 0.5071], ["N", "4e", 0.3456, 0.7475, 0.8045], ["N", "4e", 0.3506, 0.0552, 0.3568]], "relaxed_in": "r²SCAN+rVV10", "starting_structure": "a measured one from the Crystallography Open Database"}, "values": {"r²SCAN_gap_without_the_coupling_eV": 4.2, "r²SCAN_gap_with_the_coupling_eV": 4.2, "valence_top_at": "zone-boundary point k = (0.5, 0, 0)", "conduction_bottom_at": "zone-boundary point k = (0.5, 0, 0)", "valence_spin_splitting_meV": 0, "valence_spin_splitting_coefficient_α_eV_Å": 0, "conduction_spin_splitting_meV": 0, "conduction_spin_splitting_coefficient_α_eV_Å": 0}, "ground_state": {"method": "r²SCAN+rVV10", "program": "dft", "energy_above_hull_meV_per_atom": 453, "magnetic_order": "none"}, "notes_on_the_results": {"notes": ["Without the coupling, neither edge is a threefold level that lies clear of the other bands, so no split-off energy is given.", "The remaining notes are on the crystal's structure and ground state.", "Its volume ends 5% smaller than in the measured structure from which it began. The calculation leaves out thermal and zero-point expansion."]}, "run_times": {"this_property": ["r²SCAN single point (40 atoms, 24 k-points): 13 s on 4 vCPUs (AMD EPYC).", "r²SCAN single point (40 atoms, 80 k-points): 11 s on 16 vCPUs (AMD EPYC).", "r²SCAN single point with band energies, 2 runs (40 atoms, 24 k-points): 5 s (bands at 6 k-points) and 29 s (bands at 80 k-points) on 16 vCPUs.", "r²SCAN+SOC single point with band energies (40 atoms, 24 k-points, with a search for the band edges over many further k-points): 18 s on 16 vCPUs (AMD EPYC).", "Together these used 18 vCPU-minutes."]}}